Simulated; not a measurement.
{"formula": "C12H12FeO6", "space_group": "P2_1/c", "property": "orbital make-up of the electronic states", "method": {"name": "r²SCAN+rVV10, with Löwdin's projections of the states", "program": "our DFT code", "known_error": "In our tests on 61 crystals, our DFT code and VASP agreed within 0.05 eV on a centre and 1 point on a share nine times in ten, but another choice of orbitals often changes a share by 10 to 60% of itself, and typically moves a centre by 0.1 eV, or by 0.3 for an early metal's d and 0.7 for a metal's p."}, "notes": ["Our DFT code projects the states on free atoms' orbitals, made orthogonal by Löwdin's method, and our own script averages over energy, so counts and shares are approximate.", "A shell's centre is the mean energy of the middle 80% of its filled states, over all its element's atoms, and its marks are the means around their 10% and 90% points. Its count includes its share of the bonds, so a formally empty shell has one too.", "Energies are from the valence-band top, and states are counted down to −12 eV. A shell may have gaps between its marks, so its centre is a mean and needn't be a level. Weight in a distant band can pull a mark far out, and the centre too.", "The shares of the highest filled and the lowest empty state are means over any states that are degenerate with them. Those within 0.3 eV can differ, since a flatter band nearby can outweigh that state.", "The rest of the states lies in shells that aren't named, such as most elements' outer s, or in no orbital, as between the atoms. Most metals' empty p shells aren't projected on, so their neighbours' counts and shares take in part of that weight.", "The remaining notes are on the crystal's structure and ground state.", "Without a U, the gap in r²SCAN+rVV10 of a compound with moments on an open d shell can be several times too narrow.", "r²SCAN+rVV10 can choose the wrong magnetic order, or give one to a crystal that really has none."], "caution": "Some of these results are doubtful; see the notes after them.", "structure": {"cell": {"a": 12.787, "b": 6.198, "c": 7.256, "beta": 93.32}, "sites": [["Fe", "2a", 0, 0, 0], ["H", "4e", 0.0823, 0.1008, 0.4106], ["H", "4e", 0.0796, 0.1199, 0.6266], ["H", "4e", 0.2437, 0.0778, 0.1126], ["H", "4e", 0.2969, 0.6059, 0.2083], ["H", "4e", 0.3659, 0.2133, 0.4662], ["H", "4e", 0.4594, 0.6501, 0.1454], ["C", "4e", 0.1466, 0.7506, 0.7533], ["C", "4e", 0.2532, 0.7448, 0.6932], ["C", "4e", 0.2946, 0.5626, 0.6258], ["C", "4e", 0.3989, 0.5356, 0.564], ["C", "4e", 0.4252, 0.1615, 0.9814], ["C", "4e", 0.4764, 0.6969, 0.5811], ["O", "4e", 0.0791, 0.2045, 0.5133], ["O", "4e", 0.0884, 0.5822, 0.7395], ["O", "4e", 0.1141, 0.5741, 0.3203]], "relaxed_in": "r²SCAN+rVV10", "starting_structure": "a measured one from the Crystallography Open Database"}, "values": {"filled_shells": {"Fe 3d": {"electrons_per_atom": 6.1, "centre_eV": -3.65, "lower_mark_eV": -6.9, "upper_mark_eV": -0.7}, "H 1s": {"electrons_per_atom": 0.5, "centre_eV": -7.89, "lower_mark_eV": -10.7, "upper_mark_eV": -5.1}, "C 2p": {"electrons_per_atom": 2.5, "centre_eV": -6.46, "lower_mark_eV": -9.8, "upper_mark_eV": -3.0}, "O 2p": {"electrons_per_atom": 4.8, "centre_eV": -6.04, "lower_mark_eV": -10.0, "upper_mark_eV": -3.1}}, "shares_within_0.3_eV_of_the_valence_band_top_percent": {"Fe 3d": 74, "C 2p": 20, "O 2p": 4, "the rest": 2}, "shares_within_0.3_eV_of_the_conduction_band_bottom_percent": {"C 2p": 74, "O 2p": 12, "Fe 3d": 11, "H 1s": 1, "the rest": 3}, "shares_of_the_highest_filled_state_percent": {"Fe 3d": 90, "C 2p": 5, "O 2p": 4, "the rest": 1}, "shares_of_the_lowest_empty_state_percent": {"C 2p": 80, "O 2p": 12, "Fe 3d": 5, "the rest": 3}, "other_spins_edge_below_the_valence_band_top_eV": 1.5, "other_spins_edge_above_the_conduction_band_bottom_eV": 0.12, "top_and_bottom_have_opposite_spins": false}, "ground_state": {"method": "r²SCAN+rVV10", "program": "our DFT code", "energy_above_hull_meV_per_atom": 169, "magnetic_order": "ferromagnetic", "kind_of_order_is_decided_in_this_method": false}, "notes_on_the_results": {"notes": ["What a shell has below the lowest energy that is counted, as in the 2s bands of N, O and F, is left out, so its count can be short. That limit may run through a band here, so the marks and centres of H 1s and O 2p may depend on it.", "The remaining notes are on the crystal's structure and ground state.", "Its volume ends 7% smaller than in the measured structure from which it began.", "The magnetic order is undecided, since the lowest states are too close to rank with confidence.", "The gap depends on the order: in r²SCAN+rVV10 and on the same k-points, another state, with opposed spins and no net moment, has a gap that is 0.11 eV wider."]}, "run_times": {"this_property": ["Our DFT code, r²SCAN+rVV10 single point with density of states (62 atoms, 60 k-points, 360-point k-mesh for the density of states, spin-polarised): 3.1 min on 16 vCPUs (AMD EPYC)."]}}